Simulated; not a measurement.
{"formula": "Ag2InGaO4", "space_group": "P-3m1", "property": "refractive index and optical absorption", "method": {"name": "r²SCAN by independent particles, moved to HSE06's gap, without excitons, local fields, phonons or spin–orbit coupling", "program": "dft", "known_error": "In our tests on 54 crystals with direct gaps over 1.2 eV, it missed the refractive index measured below the gap by 3% on average, while Abbe numbers were about a quarter too high, and absorption near the edge was often only half the measured."}, "notes": ["The onsets share the error of HSE06's gap. In our tests on 80 compounds of Cu or Ag, HSE06 missed the measured gap by 0.35 eV on average, and was usually too narrow.", "The remaining notes are on the crystal's structure and ground state.", "r²SCAN puts Cu's and Ag's filled d levels too high, so such a compound's gap is typically 0.8 to 1.5 eV too narrow, and can close."], "values": {"refractive_index_at_long_wavelengths": 2.2, "electronic_permittivity": 4.82, "refractive_index_at_589_nm": 2.28, "refractive_index_at_589_nm_by_polarisation": {"across c": 2.32, "along c": 2.21}, "birefringence_at_long_wavelengths": 0.082, "birefringence_at_589_nm": 0.107, "abbe_number": null, "onset_of_direct_absorption_at_1_per_μm_eV": 3.72, "onset_above_band_gap_eV": 1.97, "onset_of_direct_absorption_at_10_per_μm_eV": 4.46, "direct_absorption_at_589_nm_per_μm": 0, "efficiency_of_an_ideal_solar_cell_0.5_μm_thick_by_direct_absorption_percent": 0.6}, "structure": {"cell": {"a": 3.129, "c": 12.581}, "sites": [["Ag", "2d", "1/3", "2/3", 0.2575], ["In", "1a", 0, 0, 0], ["Ga", "1b", 0, 0, 0.5], ["O", "2d", "1/3", "2/3", 0.0915], ["O", "2d", "1/3", "2/3", 0.4242]], "relaxed_in": "r²SCAN", "starting_structure": "a calculated one from the Open Quantum Materials Database"}, "ground_state": {"method": "r²SCAN", "program": "dft", "energy_above_hull_meV_per_atom": 49, "magnetic_order": "none"}, "notes_on_the_results": {"notes": ["Every transition is moved up by 1.03 eV, which makes the least direct gap 2.74 eV, as in HSE06. The band gap in HSE06 is 1.75 eV, and without phonons nothing is absorbed between the two.", "The transition across r²SCAN's least direct gap, at Γ, is forbidden or nearly so: its Kane energy 2|p|²/m is under 0.01 eV. The first transition at that point whose mean Kane energy is 1 eV or more lies 1.26 eV higher.", "Direct absorption that is under 1 per μm, but can still matter in a thick piece, begins at the least direct gap of 2.74 eV.", "Some polarisation reaches 1 per μm at 3.68 eV, and at 4.18 eV all of them do, a spread of 0.50 eV. By axis, it is first reached at 3.68 eV across c and 4.18 eV along c.", "Up to 10 eV, the mean ε₂, smoothed, has a peak of 9.6 at 5.4 eV.", "The mean index rises by 0.0705 from 656 to 486 nm, for an Abbe number of 18.2, which doesn't count, since the crystal absorbs at or near those wavelengths.", "Sunlight (AM1.5G) offers 21.0 mA/cm² above the band gap of 1.75 eV, of which a film 500 nm thick on a mirror, with no reflection at its front, absorbs 0.5 by direct transitions. With only the radiative loss of a perfect absorber with that gap, a film's efficiency would be 0.6%. With so indirect a gap a real film also absorbs with a phonon's help, as silicon does, and could be far more efficient."]}, "run_times": {"this_property": ["HSE06 single point with band energies (8 atoms, 225 k-points, bands at 2 k-points): 15 s on 16 vCPUs (AMD EPYC).", "r²SCAN single point with independent-particle optics, 2 runs (8 atoms, 363 k-points): 8 s (1 k-point for the optics, 12 empty bands) and 4.0 min (24 empty bands) on 4 vCPUs (AMD EPYC).", "Together these used 21 vCPU-minutes."]}}